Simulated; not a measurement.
{"formula": "Ba2LaF8", "space_group": "I4/mmm", "property": "orbital make-up of the electronic states", "method": {"name": "r²SCAN, with Löwdin's projections of the states", "program": "our DFT code", "known_error": "In our tests on 61 crystals, our DFT code and VASP agreed within 0.05 eV on a centre and 1 point on a share nine times in ten, but another choice of orbitals often changes a share by 10 to 60% of itself, and typically moves a centre by 0.1 eV, or by 0.3 for an early metal's d and 0.7 for a metal's p."}, "notes": ["Our DFT code projects the states on free atoms' orbitals, made orthogonal by Löwdin's method, and our own script averages over energy, so counts and shares are approximate.", "A shell's centre is the mean energy of the middle 80% of its filled states, over all its element's atoms, and its marks are the means around their 10% and 90% points. Its count includes its share of the bonds, so a formally empty shell has one too.", "What a shell has below the lowest energy that is counted, as in the 2s bands of N, O and F, is left out, so its count can be short.", "Energies are from the Fermi level, and states are counted down to −12 eV, or −17 for Ba 5p. A shell may have gaps between its marks, so its centre is a mean and needn't be a level. Weight in a distant band can pull a mark far out, and the centre too.", "Densities of states are of both spins, and are converged to about 5%, except beside narrow peaks and in dips. Those at the Fermi level are averaged over about 0.1 eV, so beside a steep edge they take in its tail.", "The rest of the states lies in shells that aren't named, such as most elements' outer s, or in no orbital, as between the atoms. Most metals' empty p shells aren't projected on, so their neighbours' counts and shares take in part of that weight.", "The empty d shell of Ba is projected on for the shares, and not for the counts.", "The d shells of Ba and La are wide enough to take in part of the neighbours' states, so their weight in the filled states and at the Fermi level can be too high.", "The f shell of La is empty in the free atom, so its count is mixed in from other states, and its weight in the filled states and at the Fermi level depends much on the projection.", "These states are calculated without spin–orbit coupling, which would split Ba 5p.", "The remaining notes are on the crystal's structure and ground state.", "r²SCAN can give a metal moments that are too large, or that the real one lacks, and can choose the wrong order."], "caution": "The crystal's structure or ground state is in some doubt; see the notes after the results.", "values": {"filled_shells": {"Ba 5p": {"electrons_per_atom": 5.9, "centre_eV": -8.63, "lower_mark_eV": -8.8, "upper_mark_eV": -7.3}, "La 5d": {"electrons_per_atom": 0.9, "centre_eV": -2.82, "lower_mark_eV": -3.2, "upper_mark_eV": -1.9}, "La 4f": {"electrons_per_atom": 0.2, "centre_eV": -1.95, "lower_mark_eV": -2.8, "upper_mark_eV": -1.1}, "F 2p": {"electrons_per_atom": 5.6, "centre_eV": -1.68, "lower_mark_eV": -2.9, "upper_mark_eV": -0.7}}, "states_at_the_fermi_level_per_eV_per_atom": 0.5, "mean_states_per_eV_per_atom_in_ranges_from_the_fermi_level": {"−1.5 to 0 eV": 1.21, "−0.3 to 0 eV": 0.3, "0 to 0.3 eV": 0.3, "0 to 1.5 eV": 0.06}, "shares_at_the_fermi_level_percent": {"F 2p": 97, "Ba 5d": 1, "La 5d": 1, "the rest": 1}, "states_at_the_fermi_level_per_eV_per_atom_of_its_element": {"Ba 5d": 0.018, "La 5d": 0.029, "La 4f": 0.011, "F 2p": 0.66}}, "structure": {"cell": {"a": 4.148, "c": 19.766}, "sites": [["Ba", "4e", 0, 0, 0.3337], ["La", "2a", 0, 0, 0], ["F", "4d", 0, 0.5, 0.25], ["F", "4e", 0, 0, 0.1555], ["F", "8g", 0, 0.5, 0.0654]], "relaxed_in": "r²SCAN", "starting_structure": "a calculated one from the Alexandria database"}, "ground_state": {"method": "r²SCAN", "program": "our DFT code", "energy_above_hull_meV_per_atom": 54, "magnetic_order": "ferromagnetic"}, "notes_on_the_results": {"notes": ["Within 1.5 eV of the Fermi level the density of states, per eV and atom and averaged over about 0.1 eV, is highest (2.33) at the lower end of that range. Within 1.5 eV of the Fermi level it is lowest (0.000) at the upper end of that range.", "The remaining notes are on the crystal's structure and ground state.", "A distortion to a lower symmetry strains the crystal by up to 2.1% and shifts atoms by up to 0.09 Å, which is averaged out in the structure that is given.", "The ground state's Fermi level lies about 0.2 eV below a gap of about 6.1 eV, with 1 hole between them for every 11 atoms. The crystal's carriers and moments are those of holes in its anions' p bands. A functional without exact exchange spreads such holes too far, and so can a hybrid on the same symmetric structure. A real crystal would probably trap them, on single anions or in bonds between two, and not be a magnetic metal."]}, "run_times": {"this_property": ["Our DFT code, r²SCAN single point with density of states, 2 runs (22 atoms, 405 k-points, 2,048-point k-mesh for the density of states, spin-polarised): 4.3 to 5.2 min each on 16 vCPUs (AMD EPYC).", "Of these, the runs added for the analysis of the shells (methods run: r²SCAN) used 83 vCPU-minutes.", "Of these, the runs added for the analysis of the Fermi level (methods run: r²SCAN) used 69 vCPU-minutes.", "A calculation may also rest on runs that weren't added for it."]}}